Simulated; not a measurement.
{"formula": "ZrVCo", "space_group": "Amm2", "property": "Bader charges", "method": {"name": "r²SCAN, with Bader's analysis of the density", "program": "our DFT code", "known_error": "In our tests on over 100 crystals, our DFT code's and VASP's mean charges of an element differed by 0.01 e in the median, and by about 0.3 e at most, in perchlorates, where our DFT code's match a calculation with all the electrons."}, "notes": ["Sites are numbered by element in the order of the structure's list, and are given only where an element's atoms differ by 0.05 e or more.", "A Bader charge is not an oxidation state: in a salt it's usually smaller, and in an alloy it also counts how the atoms share the space.", "Our own script averages the atoms' charges, and gives any maximum of the density on a bond between two like atoms of a non-metal or metalloid to those atoms.", "Electrons between the atoms, as in an electride, count as an atom's unless the density has a maximum there.", "The remaining notes are on the crystal's structure and ground state.", "r²SCAN puts the magnetic metals Cr, Fe and Co too low in energy beside many of their compounds, so one that has been made can seem unstable, most of all where that element is among its competing phases.", "r²SCAN can give a metal moments that are too large, or that the real one lacks, and can choose the wrong order."], "structure": {"cell": {"a": 8.353, "b": 5.126, "c": 8.482}, "sites": [["Zr", "4c", 0.1969, 0, 0], ["Zr", "4c", 0.3175, 0, 0.3372], ["V", "2a", 0, 0, 0.496], ["V", "2b", 0.5, 0, 0.8155], ["V", "4d", 0, 0.2475, 0.2515], ["Co", "4c", 0.2522, 0, 0.6684], ["Co", "4e", 0.5, 0.2443, 0.0735]], "relaxed_in": "r²SCAN", "starting_structure": "a calculated one from the Materials Project"}, "values": {"mean_charges_e": {"Zr": 1.24, "V": -0.02, "Co": -1.22}, "charges_of_unlike_sites_e": {"V1": -0.19, "V2": 0.44, "V3": -0.16, "Co1": -1.39, "Co2": -1.04}, "mean_basin_volumes_Å3": {"Zr": 14.7, "V": 14.1, "Co": 16.6}}, "ground_state": {"method": "r²SCAN", "program": "our DFT code", "energy_above_hull_meV_per_atom": 69, "magnetic_order": "antiferromagnetic"}, "notes_on_the_results": {"notes": ["The remaining notes are on the crystal's structure and ground state.", "Another structure of this formula, one from the Materials Project in space group Amm2 too but with its atoms arranged differently, lies 7 meV per atom below the crystal."]}, "run_times": {"this_property": ["Our DFT code, r²SCAN single point with Bader charges (24 atoms, 240 k-points, spin-polarised): 4.0 min on 16 vCPUs (Intel Xeon)."]}}